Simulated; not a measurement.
{"step": "Ru(PF3)2* → Ru(PF3)* + PF3*", "face": "RuAl(100)", "about": "Part of a network of reactions for the thermal atomic layer deposition of RuAl on itself. The slab was cut from the crystal at rev-vdW-DF2's lattice (a = 2.993 Å), and is 8.8 Å thick, with its lowest 57% of atoms held and Al outermost. In rev-vdW-DF2 it had the lowest surface energy of 8 endings of 5 low-index faces that aren't polar, each in its smallest cell, at chemical potentials midway between those of the film's equilibria with its two neighbouring solids. In rev-vdW-DF2's tests of this slab with Cl, CO and an adatom, a finer k-mesh than the energies' moved an energy of adsorption by up to 0.02 eV (0.9%), a wider cell (where the site was the same) by 0.02 eV (0.9%), and more held layers by 0.02 eV (1.2%), where the percentages are of those energies' mean size.", "method": "Plane-wave PAW DFT in our DFT code. rev-vdW-DF2 made the structures and vibrations, from starts that learned potentials proposed, and r²SCAN+rVV10, optB88-vdW and RPBE are single points on those structures. optB88-vdW is close kin to rev-vdW-DF2, so their agreement shows little, and RPBE has no dispersion, so it binds large fragments too weakly. A star marks what is adsorbed. Each fragment is alone in its cell on a clean face, where a film that grows is crowded and rough. Energies are electronic, with no zero-point energy unless they say so. The slab is Al48Ru36, with its lowest 48 atoms held, in a cell of 1.07 nm² by 27.5 Å, with a dipole correction. Its k-mesh is 2×2 shifted for structures and 3×3 for energies, which are extrapolated from a Gaussian smearing of 0.2 eV. Each energy had a search for lower electronic states. rev-vdW-DF2's also tested for a magnet, and the other methods have spin only where it found one. Wavenumbers are with the slab held still, so by the reduced mass the stretch of a bond to one of its atoms is too low, by up to about half where that atom is much the lighter. Reactants and products are each at their lowest found, and apart, from runs that aren't among those timed here. Atoms count as bonded within 1.22 times the sum of their covalent radii plus 0.1 Å, and hollows of different stacking aren't told apart.", "search": "The learned potential PET-MAD began 18 scans and 40 guesses with the bonds half made, and refined the lowest, which it also tried at 24 other places. Another learned potential climbed from 32 copies of the lowest tops. DFT tried 3 of the lowest paths, and a lower one may exist. Moves between sites and conformers are taken to be faster than the step. One calculator jumped between all these structures, which is the likely cause of any warning on its trajectory's energy.", "known_errors": ["Against 15 barriers of small molecules on Ru, Rh, Ir and NiAl, derived from measurements (three are those of functionals that match molecular beams, one of them RPBE), the mean absolute error was 0.41 eV (46% of the mean size) in rev-vdW-DF2, 0.50 (55%) in r²SCAN+rVV10, 0.35 (39%) in optB88-vdW and 0.16 (18%) in RPBE. On average rev-vdW-DF2 put the 7 from the gas 0.56 eV (77%) too low, the 5 splittings on the surface 0.29 eV (31%) too low and the 3 recombinations 0.28 eV (22%) too high. In rev-vdW-DF2, 29 differences between them of over 0.2 eV (0.87 on average) were 58% off, and 86% had the right sign. So rev-vdW-DF2 missed our pass mark (0.2 eV and 25%, with differences under 50% off and 85% right in sign). RPBE met it. Trends between faces are barely tested. No measured case had a halogen, a precursor or a large ligand, or was on Mo or a silicide.", "In all 26 whole reactions that were checked against tabulated enthalpies (of metal halides, carbonyls and RuO₄), all four methods put the way from the gaseous precursor to the film too far uphill, by a mean 1.6 to 1.9 eV a molecule (47% to 57% of the mean size). Their spread doesn't show this error, and how it's shared among the steps is unknown.", "A random 162 steps were searched again on PET-MAD alone, about three times as hard and from another seed. In rev-vdW-DF2 its top was over 0.1 eV lower (about 14% of a typical barrier) in 24, and that much higher in 11. Only 10 of the lower ones were converged saddles that lead to the products, and those were at most 0.5 eV lower.", "As a test of the program alone, VASP made r²SCAN+rVV10 single points on the same structures for 1099 steps of smaller fragments without spin. Its barriers differed from our DFT code's by a mean 0.004 eV (0.6% of their mean size), and by at most 0.03."], "outcome": "The top is a saddle that was converged on DFT's forces, with a negative curvature along its mode. DFT relaxations from its two sides gave the structures before and after it. Those could stop at 0.05 eV/Å, so either may be a shelf and no true minimum.", "top_above_the_reactants_eV": {"rev-vdW-DF2": 1.96, "r²SCAN+rVV10": 2.31, "optB88-vdW": 1.87, "RPBE": 1.79, "range": "0.52 eV, 26% of their mean size (0.44 eV without RPBE)"}, "rates": {"about": "By transition-state theory, at kT/h over the highest in free energy of the top and the two sides, with no tunnelling, diffusion or count of equivalent paths. Where two fragments meet, a constant is per site, and is to be multiplied by both coverages. The adsorbate's atoms vibrate harmonically on a rigid slab, with imaginary modes and those under 50 cm⁻¹ raised to that, which understates the entropy of what is loosely bound.", "°C": [200, 300, 400], "forward": {"rev-vdW-DF2_zero_point_change_to_the_top_eV": -0.04, "rev-vdW-DF2_prefactor_over_the_top_at_300_°C_per_s": "7.9e+13", "log10_rate_constant_per_s": {"rev-vdW-DF2": [-6.6, -3.0, -0.4], "r²SCAN+rVV10": [-10.4, -6.1, -3.1], "optB88-vdW": [-5.7, -2.2, 0.2], "RPBE": [-4.8, -1.5, 0.9], "range": [5.6, 4.6, 4.0], "range_without_RPBE": [4.7, 3.9, 3.3]}}, "backward": {"rev-vdW-DF2_zero_point_change_to_the_top_eV": 0.04, "rev-vdW-DF2_prefactor_over_the_top_at_300_°C_per_s": "1.6e+13", "log10_rate_constant_per_s": {"rev-vdW-DF2": [-3.2, -0.4, 1.6], "r²SCAN+rVV10": [-0.7, 1.7, 3.4], "optB88-vdW": [-3.8, -0.8, 1.2], "RPBE": [-2.4, 0.3, 2.2], "range": [3.1, 2.5, 2.2], "range_without_RPBE": [3.1, 2.5, 2.2]}}}, "in_rev-vdW-DF2": {"apart": {"Ru(PF3)2*": "Ru to 4 Al and 1 Ru; P to 1 Al (×2)", "Ru(PF3)*": "Ru to 4 Al and 1 Ru", "PF3*": "P to 4 Al; F to 1 Al (×2)"}, "along_the_path": {"before": {"eV_against_the_top_on_the_structures_mesh": -1.92, "parting_Ru1–P3_Å": 2.19, "bonded": "Ru to 4 Al and 1 Ru; P to 1 Al (×2)"}, "top": {"eV_against_the_top_on_the_structures_mesh": 0.0, "parting_Ru1–P3_Å": 3.68, "bonded": "Ru to 4 Al and 1 Ru"}, "after": {"eV_against_the_top_on_the_structures_mesh": -0.27, "parting_Ru1–P3_Å": 4.73, "bonded": "Ru to 4 Al and 1 Ru; P to 1 Al"}}, "at_the_top": {"bonds_to_the_slab_Å": {"Ru1–Al(s)": [2.44, 2.46, 2.49, 2.52], "Ru1–Ru(s)": [2.94]}, "own_bonds_Å": {"F2–P3": 1.59, "P3–F4": 1.61, "P3–F5": 1.6, "Ru1–P7": 2.2, "F6–P7": 1.6, "P7–F8": 1.59, "P7–F9": 1.59}, "bader_charge_e": -2.09, "bader_charges_e": {"Ru1": -1.77, "F2": -0.79, "P3": 2.23, "F4": -0.8, "F5": -0.81, "F6": -0.81, "P7": 2.25, "F8": -0.8, "F9": -0.8}, "work_function_eV": {"clean": 3.36, "with_it": 5.0}, "d_band_centre_of_the_bonded_atoms_when_clean_eV": -1.24, "largest_move_of_a_slab_atom_Å": 0.16, "wavenumbers_cm-1": "42i 15 20 30 35 38 44 59 87 104 112 126 188 198 283 307 323 334 341 439 485 740 762 766 778 788 821", "structure_Å": "Ru1 0.00 0.00 1.52; F2 2.26 1.42 4.30; P3 2.54 2.23 2.96; F4 3.68 3.19 3.57; F5 1.35 3.29 3.07; F6 -2.09 -0.76 3.90; P7 -0.66 -0.10 3.62; F8 -0.91 1.22 4.47; F9 0.13 -0.90 4.73; Ru(s) 0.02 0.05 -1.42; Al(s) -1.99 -0.33 0.14; Al(s) 0.41 -1.98 0.12; Al(s) -0.39 2.03 0.13; Al(s) 2.02 0.48 0.09"}}, "run_times": ["a search for a fragment's poses with the learned potential PET-MAD (93 atoms): 785 s on 16 vCPUs (AMD EPYC).", "a search for a step's saddles with the learned potential PET-MAD (93 atoms): 2,282 s on 16 vCPUs (AMD EPYC).", "rev-vdW-DF2 search for a saddle and its ends in our DFT code, with the learned potential PET-MAD choosing the steps, 2 runs (93 atoms): 239 to 948 s each on 16 vCPUs (AMD EPYC).", "rev-vdW-DF2 relaxation of a slab in our DFT code (84 atoms): 28 s on 16 vCPUs (AMD EPYC).", "rev-vdW-DF2 single point on a slab in our DFT code, with a search for lower electronic states, 3 runs (84 to 93 atoms): 16 to 381 s each on 16 vCPUs (AMD EPYC, Intel Xeon).", "r²SCAN+rVV10 single point on a slab in our DFT code, with a search for lower electronic states, 2 runs (84 to 93 atoms): 105 to 177 s each on 16 vCPUs (AMD EPYC, Intel Xeon).", "optB88-vdW single point on a slab in our DFT code, with a search for lower electronic states, 2 runs (84 to 93 atoms): 30 to 69 s each on 16 vCPUs (AMD EPYC, Intel Xeon).", "RPBE single point on a slab in our DFT code, with a search for lower electronic states, 2 runs (84 to 93 atoms): 25 to 45 s each on 16 vCPUs (AMD EPYC).", "searches for saddles and their ends with a learned potential, and not DFT (93 atoms): 32 s on one shared H100.", "rev-vdW-DF2 force constants of an adsorbate by finite differences in our DFT code, 2 runs (93 atoms): 750 to 904 s each on 16 vCPUs (Intel Xeon)."]}